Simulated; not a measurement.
{"formula": "MnNi3", "space_group": "Pm-3m", "property": "dilute substitutional solute", "of": {"solute": "Ir"}, "method": {"name": "r²SCAN supercell, relaxed in a fixed cell and corrected for its strain", "program": "dft", "known_error": "In pure non-magnetic metals, plain r²SCAN missed 22 measured heats of solution by 0.13 eV on average and up to 0.5, 32 changes of volume by 0.6 Å³ and up to 3.8, with transition metals' the worst, and 18 bindings with a vacancy by 0.07 eV and up to 0.2, and all three heats at saturation were 0.3 to 0.7 eV too high; no compound was checked; no magnet was checked in this functional."}, "notes": ["One atom of Ir took the place of one of Mn or Ni in a ferromagnetic supercell of 64 atoms that repeats every 10.0 Å, and the atoms were relaxed in the fixed cell. Each of two unlike sites was calculated.", "The remaining notes are on the crystal's structure and ground state.", "r²SCAN can give a metal moments that are too large, or that the real one lacks, and can choose the wrong order."], "values": {"replaces": "Mn", "heat_of_solution_from_its_element_eV": -0.32, "chemical_potential_of_the_replaced_atom_for_that_heat_from_its_element_eV": -0.81, "heat_of_solution_at_saturation_eV": -0.19, "change_of_volume_Å3_per_solute_atom": 3.0, "solute_moment_μB": 1.0}, "structure": {"cell": {"a": 3.549}, "sites": [["Mn", "1a", 0, 0, 0], ["Ni", "3c", 0, 0.5, 0.5]], "relaxed_in": "r²SCAN", "starting_structure": "a measured one from the Crystallography Open Database"}, "ground_state": {"method": "r²SCAN", "program": "dft", "energy_above_hull_meV_per_atom": 0, "magnetic_order": "ferromagnetic"}, "notes_on_the_results": {"notes": ["Its heat of solution on Mn is −0.32 eV, counted from fcc Ir (space group Fm-3m), so dissolving it gives off heat. That is for the growth of the host that favours the solute most, with a chemical potential, counted from the element at 0 K, of −0.81 eV for Mn, in equilibrium with elemental Ni. The heat would be 0.05 eV on Ni, in the growth that favours each. So those differences needn't be site preferences. The Ir prefers the site of Mn to that of Ni by 0.48 eV where the host is grown poorest in Mn, and the site of Mn to that of Ni by 0.02 eV where it is poorest in Ni. At saturation the heat on Mn is −0.19 eV, with chemical potentials, counted from the elements at 0 K, of −0.13 eV for Ir and −0.81 eV for Mn, in equilibrium with elemental Ni and solid MnIr (structure by analogy). That heat depends on how stable solid MnIr really is, for which only a predicted structure was used. With little or no cost even then, it may dissolve far beyond the dilute limit, or form a compound that isn't listed.", "With the Ir on Mn, relaxing moves the nearest atoms: 12 Ni by under 0.01 Å. The Ir stays on the site, and as nearest neighbours has 12 Ni at 2.51 Å. By the cell's stress and the host's bulk modulus, each atom of Ir would swell the crystal by 3.0 Å³, or 27% of a mean atom's volume. The Ir has a moment of 0.99 μB, along the host's. It changes the crystal's net moment by −1.18 μB.", "On Ni the Ir would change the volume by +4.1 Å³, has next to no moment, and has 4 Mn at 2.54 Å and 8 Ni at 2.54 Å.", "No site between the atoms was calculated. Each cell was relaxed again after the Ir had been pushed 0.3 Å off its place, so that no symmetry could hold it. That gained no more than 0.02 eV. A lower form may still have been missed. Zero-point motion and the entropy of vibrations are left out."]}, "run_times": {"this_property": ["Choice of a supercell: 3 s on 16 vCPUs (AMD EPYC).", "r²SCAN single point (4 atoms, 3,456 k-points, spin-polarised): 11 s on 4 vCPUs (AMD EPYC).", "r²SCAN single point, 2 runs (4 atoms, 3,456 k-points, spin-polarised): 12 to 13 s each on 4 vCPUs (AMD EPYC).", "r²SCAN single point, 6 runs (64 atoms, spin-polarised): from 27 s (3×3×3 k-mesh) to 3.2 min (6×6×6 k-mesh) on 16 vCPUs (AMD EPYC), summing to 6.9 min.", "r²SCAN relaxation in a fixed cell, 6 runs (64 atoms, 3×3×3 k-mesh, spin-polarised): from 31 s (4 steps) to 4.7 min (5 steps) on 16 vCPUs (AMD EPYC), summing to 12 min.", "Together these used 5.0 vCPU-hours.", "Its runs, timed or not, include those on the perfect crystal, but not any shared ones behind its elements' energies and its competing phases."]}}